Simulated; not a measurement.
{"reaction": "Li(NEt2) → Li + NEt2", "what": "Loss of NEt2 from (diethylamido)lithium as a radical, in the gas", "ligands": {"NEt2": "diethylamido"}, "about": "Each species is calculated as one uncharged molecule in vacuum, in its lowest form found, whatever its form in a real solid, liquid or vapour. Molecules are chosen to fill series, and some have never been made.", "series": ["Loss of NEt2 from M(NEt2) as a radical, in the gas", "Loss of X from LiX as a radical, in the gas"], "method": {"program": "The DFT code, in Gaussian basis sets, with all electrons and scalar relativity (X2C).", "structures": "Shapes, conformers and spins were searched with the learned potential OrbMol-v2. The lowest few of each spin were then relaxed in PBE0-D3(BJ), which also gave the harmonic vibrations. That used x2c-TZVPPall on C and H, and the energies' basis on other atoms.", "energies": "Single points on those structures, each with a search for lower electronic states, in x2c-TZVPPall (quadruple zeta from K on) with added diffuse functions, and with no counterpoise correction. Open shells are unrestricted, and so is a singlet where that lowers it. Each species has the spin that is lowest in ωB97M-V, which is the main method. ωB97M(2) is a double hybrid.", "CCSD(T)": "On restricted Hartree–Fock orbitals, in x2c-TZVPPall, plus MP2's change on going to x2c-QZVPPall with added diffuse functions. Hf to Hg instead have cc-pwCVTZ-PP and cc-pwCVQZ-PP, with core potentials. The valence is correlated, with any shells just under it, and the rest is frozen. It isn't extrapolated to a complete basis.", "thermal_terms": "An ideal gas at 1 bar, of rigid rotors with PBE0-D3(BJ)'s unscaled harmonic vibrations. The entropy of modes under about 100 cm⁻¹ is damped by Grimme's formula. Only one conformer counts, so entropies and free energies of floppy molecules are rough. All the methods share these terms, and the spin–orbit shift.", "charges_and_bond_orders": "Intrinsic charges and spin populations come from the DFT code's own form of intrinsic atomic orbitals, and bond orders are Wiberg–Mayer indices in similar orbitals.", "spin_orbit_coupling": "Only degenerate radicals' first-order lowering is counted, from their PBE0 orbitals, or for a free atom from the DFT code's built-in PBE atom."}, "check_against_measurements": "This reaction counts as unchecked, as the check had too few cases like it. On 36 measured main-group bond enthalpies (nearly all to H, halogens or alkyls, and none of them to Ga or In), ωB97M-V is off by a mean of 10 kJ/mol (3.1%), and passes the marks that were set beforehand.", "check_of_the_search": "Of 139 random reactions that were searched again, with 2.5 times the effort and other random starts, 0 of 263 species and 2 of 32 saddles came out over 4 kJ/mol lower. The largest fall in a barrier was 41 kJ/mol (13%). The reaction enthalpies moved by a mean of 0.1 kJ/mol (0.04%). That leaves out 1 whose repeat hadn't ended.", "products_less_reactants": {"enthalpy_at_298_K_kJ_per_mol": {"ωB97M-V": 251.8, "PBE0-D3(BJ)": 229.2, "r²SCAN-D4": 225.2, "ωB97M(2)": 247.3, "CCSD(T)": 254.6}, "agreement": "The 5 values agree on its sign. They span 29 kJ/mol, or 12% of ωB97M-V's.", "its_parts_kJ_per_mol": {"ωB97M-V electronic energy": 254.9, "spin–orbit shift": 0.0, "PBE0-D3(BJ) zero-point energy": -6.3, "heating to 298 K": 3.2}, "PBE0-D3(BJ)_entropy_at_298_K_J_per_mol_K": 121, "ωB97M-V_Gibbs_energy_at_1_bar_kJ_per_mol": {"298 K": 216, "500 K": 191, "700 K": 166}, "D3(BJ)_dispersion's_part_of_PBE0's_value_kJ_per_mol": 6.4}, "the_broken_bond_in_PBE0-D3(BJ)": {"ligand": "NEt2", "distances_Å": {"Li–N": 1.752}, "bond_order": 0.3, "relaxed_force_constant_N_per_m": 179, "ligand's_intrinsic_charge_e": -0.88, "ligand's_Bader_charge_e": -0.9, "electronic_energy_to_part_the_unrelaxed_fragments_kJ_per_mol": 234, "their_relaxation_afterwards_kJ_per_mol": {"the rest": 0, "the ligand": -4}}, "ceilings_on_the_rate": {"method": "A rough ceiling, as no path was searched: the equilibrium constant, times the rate at which the two products would rejoin if every collision of hard spheres 5 Å across did so, and at most kT/h. A barrier to rejoining, a change of spin or the need to line up makes the real rate lower, perhaps by powers of ten. It's the forward rate alone, in the high-pressure limit, so a small molecule at a reactor's pressure can be far slower, and a surface far faster. The rates aren't checked against measurements, and an error of 10 kJ/mol changes one 8-fold at 300 °C. The methods share their entropies, whose error can be tenfold too, and isn't in the spread.", "200 °C": {"log10_of_the_rate_per_s": {"ωB97M-V": -11.2, "PBE0-D3(BJ)": -8.8, "r²SCAN-D4": -8.3, "ωB97M(2)": -10.7, "CCSD(T)": -11.6}, "spread_across_methods_in_powers_of_ten": 3.2, "in_ωB97M-V": {"set_by": "the products' parting", "ΔH_kJ_per_mol": 252, "log10_of_the_prefactor_of_exp(−ΔH/RT)_per_s": 16.6}}, "300 °C": {"log10_of_the_rate_per_s": {"ωB97M-V": -6.4, "PBE0-D3(BJ)": -4.4, "r²SCAN-D4": -4.0, "ωB97M(2)": -6.0, "CCSD(T)": -6.7}, "spread_across_methods_in_powers_of_ten": 2.7, "in_ωB97M-V": {"set_by": "the products' parting", "ΔH_kJ_per_mol": 252, "log10_of_the_prefactor_of_exp(−ΔH/RT)_per_s": 16.6}}, "400 °C": {"log10_of_the_rate_per_s": {"ωB97M-V": -3.0, "PBE0-D3(BJ)": -1.3, "r²SCAN-D4": -1.0, "ωB97M(2)": -2.7, "CCSD(T)": -3.2}, "spread_across_methods_in_powers_of_ten": 2.3, "in_ωB97M-V": {"set_by": "the products' parting", "ΔH_kJ_per_mol": 252, "log10_of_the_prefactor_of_exp(−ΔH/RT)_per_s": 16.6}}}, "species": [{"species": "Li(NEt2)", "name": "(diethylamido)lithium", "formula": "C4H10LiN", "spin": "singlet", "starts_relaxed": {"by the learned potential": 32, "by DFT, until clearly higher": 1}, "in_PBE0-D3(BJ)": {"bonds_to_the_centre": [{"ligand": "NEt2", "count": 1, "distances_Å": {"Li–N": 1.752}, "bond_order": 0.3, "relaxed_force_constant_N_per_m": 179, "ligand's_intrinsic_charge_e": -0.88}], "centre's_charge_e": {"intrinsic": 0.88, "Bader": 0.9}, "dipole_moment_D": 4.89, "highest_filled_level_eV": -4.25, "orbital_gap_eV": 3.21, "zero_point_energy_kJ_per_mol": 358.8, "entropy_at_298_K_J_per_mol_K": 354, "strongest_harmonic_infrared_bands_[cm⁻¹,km/mol]": [[1218, 178], [1352, 102], [2867, 245], [2884, 320], [3065, 112]], "atoms_Å": "Li 0.000 0.000 0.000; C -2.244 -1.945 -0.011; C -1.717 -1.727 -1.417; N -0.637 -0.792 -1.428; C -0.139 -0.583 -2.750; C 1.007 0.411 -2.757; H -2.609 -1.003 0.414; H -1.453 -2.338 0.639; H -3.071 -2.657 0.015; H -1.419 -2.710 -1.833; H -2.560 -1.395 -2.056; H 0.216 -1.526 -3.214; H -0.926 -0.210 -3.437; H 1.837 0.046 -2.140; H 1.400 0.583 -3.761; H 0.679 1.380 -2.363"}}, {"species": "Li", "name": "lithium atom", "formula": "Li", "spin": "doublet", "⟨S²⟩_in_ωB97M-V": 0.75, "in_PBE0-D3(BJ)": {"centre's_intrinsic_spin_population": 1.0, "dipole_moment_D": 0.0, "highest_filled_level_eV": -3.81, "orbital_gap_eV": 3.04, "zero_point_energy_kJ_per_mol": 0.0, "entropy_at_298_K_J_per_mol_K": 139, "atoms_Å": "Li 0.000 0.000 0.000"}}, {"species": "NEt2", "name": "diethylaminyl radical", "formula": "C4H10N", "smiles": "CC[N]CC", "spin": "doublet", "⟨S²⟩_in_ωB97M-V": 0.754}], "run_times": ["search over shapes, conformers and spins, with the learned potential OrbMol-v2, 2 runs (15 to 16 atoms): 29 to 48 s each on 4 vCPUs (AMD EPYC).", "PBE0-D3(BJ) relaxations and vibrations, in the DFT code, 3 runs (1 to 16 atoms): 8 to 121 s each on 4 vCPUs (AMD EPYC).", "single points in four functionals, with PBE0's charges and bond orders, in the DFT code, 3 runs (1 to 16 atoms): 13 to 160 s each on 4 vCPUs (AMD EPYC).", "CCSD(T) in a triple-zeta basis, and MP2 in a quadruple-zeta one, in the DFT code, 2 runs (15 to 16 atoms): 60 to 129 s each on 16 vCPUs (AMD EPYC).", "CCSD(T) in a triple-zeta basis, and MP2 in a quadruple-zeta one, in the DFT code (1 atoms): 5 s on 4 vCPUs (AMD EPYC).", "PBE0-D3(BJ) single points of the two unrelaxed fragments, in the DFT code (15 atoms): 10 s on 4 vCPUs (AMD EPYC)."]}